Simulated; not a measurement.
{"formula": "C9H4S4", "space_group": "C2/c", "property": "refractive index and optical absorption", "method": {"name": "r²SCAN+rVV10 by independent particles, moved to HSE06's gap, without excitons, local fields, phonons or spin–orbit coupling", "program": "dft", "known_error": "In our tests on three crystals of molecules or rare-gas atoms the refractive index was 6 to 9% too high, partly because their relaxed cells are denser than the measured ones."}, "notes": ["Local fields, which are strong in a molecule or a molecular ion, would lower the index most along its bonds, and can halve the birefringence.", "The onsets rest on HSE06's gap, which is too narrow in such crystals, and leave out excitons, which lower a real edge and so take back much of that error, or reverse it. In our two tests, that gap lay 0.3 and 0.4 eV above the measured edge of absorption.", "Coordinates of k are in the reciprocal axes of the conventional cell.", "The remaining notes are on the crystal's structure and ground state.", "In a crystal of molecules, the gap in r²SCAN+rVV10 was typically 35 to 45% narrower than by G₀W₀ in our tests."], "structure": {"cell": {"a": 22.741, "b": 3.93, "c": 20.86, "beta": 104.09}, "sites": [["C", "8f", 0.0338, 0.1541, 0.4414], ["C", "8f", 0.0414, -0.0099, 0.3853], ["C", "8f", 0.0833, 0.2179, 0.4947], ["C", "8f", 0.0995, 0.1123, 0.8821], ["C", "8f", 0.1196, 0.2847, 0.8309], ["C", "8f", 0.1416, 0.1245, 0.4923], ["C", "8f", 0.1433, 0.4182, 0.2283], ["C", "8f", 0.1494, 0.04, 0.9359], ["C", "8f", 0.1811, 0.3346, 0.8455], ["H", "8f", 0.0112, 0.2323, 0.0562], ["H", "8f", 0.0026, 0.0596, 0.8444], ["H", "8f", 0.0767, 0.3436, 0.5387], ["H", "8f", 0.1798, 0.18, 0.5334], ["S", "8f", 0.0807, 0.4338, 0.7543], ["S", "8f", 0.1388, 0.25, 0.1548], ["S", "8f", 0.2115, 0.4679, 0.2877], ["S", "8f", 0.2183, 0.1766, 0.9217]], "relaxed_in": "r²SCAN+rVV10", "starting_structure": "a measured one from the Crystallography Open Database"}, "values": {"refractive_index_at_long_wavelengths": 2.14, "electronic_permittivity": 4.58, "refractive_index_at_589_nm": 2.32, "refractive_index_at_589_nm_by_polarisation": {"along b": 1.97, "nearly perpendicular to the bc plane": 2.32, "at 7° from c": 2.62}, "birefringence_at_long_wavelengths": 0.49, "birefringence_at_589_nm": 0.657, "abbe_number": null, "onset_of_direct_absorption_at_1_per_μm_eV": 2.71, "onset_above_band_gap_eV": 0.0, "onset_of_direct_absorption_at_10_per_μm_eV": 2.89, "direct_absorption_at_589_nm_per_μm": 0, "efficiency_of_an_ideal_solar_cell_0.5_μm_thick_by_direct_absorption_percent": 8.6}, "ground_state": {"method": "r²SCAN+rVV10", "program": "dft", "energy_above_hull_meV_per_atom": 206, "magnetic_order": "none"}, "notes_on_the_results": {"notes": ["Every transition is moved up by 0.60 eV, which makes the least direct gap 2.71 eV, as in HSE06. That is also its band gap.", "The transition across r²SCAN+rVV10's least direct gap, at a point near k = (0, 0.51, 0), is weak: its Kane energy 2|p|²/m is 0.27 eV, as a mean over polarisations. The first transition at that point whose mean Kane energy is 1 eV or more lies 1.14 eV higher.", "Some polarisation reaches 1 per μm at 2.71 eV, and at 2.90 eV all of them do, a spread of 0.19 eV. The first polarisation lies at 9° from c and the last perpendicular to the bc plane, 81° apart.", "Up to 10 eV, the mean ε₂, smoothed by 0.1 eV, has 7 peaks, of which the lowest in energy and the most prominent are 4.5 at 3.2 eV, 5.3 at 3.9 eV, 3.7 at 4.7 eV and 5.4 at 5.3 eV.", "The mean index rises by 0.2426 from 656 to 486 nm, for an Abbe number of 5.4, which doesn't count, since the crystal absorbs at or near those wavelengths.", "Sunlight (AM1.5G) offers 3.9 mA/cm² above the band gap of 2.71 eV, of which a film 500 nm thick on a mirror, with no reflection at its front, absorbs 3.9. With only the radiative loss of a perfect absorber with that gap, a film's efficiency would be 8.6%."]}, "run_times": {"this_property": ["HSE06 single point with band energies (68 atoms, 12 k-points, bands at 5 k-points): 41 s on 32 vCPUs (AMD EPYC).", "r²SCAN+rVV10 single point with independent-particle optics (68 atoms, 40 k-points, 20-point k-mesh for the optics, 324 bands, k·p interpolation between the k-points): 43 s on 16 vCPUs (AMD EPYC).", "r²SCAN+rVV10 single point with independent-particle optics (68 atoms, 40 k-points, 1 k-point for the optics, 94 empty bands): 89 s on 16 vCPUs (Intel Xeon).", "Together these used 57 vCPU-minutes."]}}